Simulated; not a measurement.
{"formula": "BaGdAuSe2S", "space_group": "Cmcm", "property": "altermagnetism and spin splitting", "method": {"name": "r²SCAN+rVV10", "program": "dft", "known_error": "Its classing of a given order agreed with a second analysis for all 137 antiferromagnets in our tests, so it is as sure as the calculated order and structure."}, "notes": ["In the calculated order, spins are opposed in all of the Gd–Gd pairs at 4.20 Å and in none at 5.24 Å. The real crystal's pattern can be another.", "The values leave out spin–orbit coupling.", "The remaining notes are on the crystal's structure and ground state.", "The gap in r²SCAN+rVV10 is typically 20 to 30% too narrow, by our tests.", "r²SCAN+rVV10 can choose the wrong magnetic order, or give one to a crystal that really has none."], "caution": "Some of these results are doubtful; see the notes after them.", "values": {"is_altermagnet": false, "largest_spin_moment_within_a_sphere_μB": 6.97, "best_other_order_less_best_altermagnet_meV_per_magnetic_atom": -0.2}, "structure": {"cell": {"a": 4.198, "b": 13.956, "c": 10.474}, "sites": [["Ba", "4c", 0, 0.2583, 0.25], ["Gd", "4a", 0, 0, 0], ["Au", "4c", 0, 0.5308, 0.25], ["Se", "8f", 0, 0.3584, 0.551], ["S", "4c", 0, 0.9261, 0.25]], "relaxed_in": "r²SCAN+rVV10", "starting_structure": "a calculated one from the Open Quantum Materials Database"}, "ground_state": {"method": "r²SCAN+rVV10", "program": "dft", "energy_above_hull_meV_per_atom": 13, "magnetic_order": "antiferromagnetic"}, "notes_on_the_results": {"notes": ["It isn't an altermagnet, since a translation takes one spin's atoms to the other's, which makes the two spins' bands the same at every k-point. Of the orders that were searched, the best altermagnet lies within 0.5 meV per Gd of it, which is too close to rank. That compares the best order of each sort on the structure and k-points of the search's rougher runs, and so leaves out what each gains by relaxing."]}}